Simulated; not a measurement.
{"fragment": "SiH2(CH3)2", "formula": "SiC2H8", "face": "Ru(0001)", "about": "Part of a network of reactions for the thermal atomic layer deposition of Ru on itself. The slab was cut from the crystal at rev-vdW-DF2's lattice (a = 2.711, c = 4.276 Å), and is 6.4 Å thick, with its lowest 50% of atoms held. In rev-vdW-DF2's tests of this slab with Cl, CO and an adatom, a finer k-mesh than the energies' moved an energy of adsorption by up to 0.01 eV (0.5%), a wider cell (where the site was the same) by 0.01 eV (0.6%), and more held layers by 0.07 eV (3.3%), where the percentages are of those energies' mean size.", "method": "Plane-wave PAW DFT. rev-vdW-DF2 made the structures and vibrations, from starts that learned potentials proposed, and r²SCAN+rVV10, optB88-vdW and RPBE are single points on those structures. optB88-vdW is close kin to rev-vdW-DF2, so their agreement shows little, and RPBE has no dispersion, so it binds large fragments too weakly. A star marks what is adsorbed. Each fragment is alone in its cell on a clean face, where a film that grows is crowded and rough. Energies are electronic, with no zero-point energy unless they say so. The slab is Ru64, with its lowest 32 atoms held, in a cell of 1.02 nm² by 22.5 Å, with a dipole correction. Its k-mesh is 2×2 shifted for structures and 3×3 shifted for energies, which are extrapolated from a Gaussian smearing of 0.2 eV. Each energy had a search for lower electronic states. rev-vdW-DF2's also tested for a magnet, and the other methods have spin only where it found one. Free molecules and solids were relaxed in rev-vdW-DF2 too, in cells and meshes of their own, and each method has one cutoff for them and the slab. Atoms count as bonded within 1.22 times the sum of their covalent radii plus 0.1 Å, and hollows of different stacking aren't told apart. Wavenumbers are with the slab held still, so by the reduced mass the stretch of a bond to one of its atoms is too low, by up to about half where that atom is much the lighter.", "search": "The learned potential PET-MAD relaxed 112 starts, which were made by bringing the free molecule down onto the face, and as that could put its centre on the slab, 48 more that were docked. It then tried 64 changes to the lowest. Another learned potential relaxed 144 more starts. DFT relaxed 3 of the proposed structures.", "known_errors": ["Against 9 binding energies of H, O and small molecules on Ru, Rh and Ir, derived from measurements, the mean absolute error was 0.33 eV (29% of the mean size) in rev-vdW-DF2, 0.49 (43%) in r²SCAN+rVV10, 0.33 (29%) in optB88-vdW and 0.29 (25%) in RPBE. In rev-vdW-DF2, all of them were too strong. RPBE's error is mostly that of NH₃ and two alkanes, which it binds too weakly or not at all. In rev-vdW-DF2, 7 differences between them of over 0.2 eV (0.61 on average) were 25% off, and 100% had the right sign. So rev-vdW-DF2 missed our pass mark (0.2 eV and 25%, with differences under 50% off and 85% right in sign). Trends between faces are barely tested. No measured case had a halogen, a precursor or a large ligand, or was on Mo or a compound.", "A random 75 early fragments were searched again, about three times as hard and from another seed. In rev-vdW-DF2 that found a state over 0.1 eV lower (3% of a mean formation energy) in 6 of them, by at most 0.8 eV. The larger ones among them had had about 50 to 65 starts on PET-MAD, where later ones have 112."], "first_starts_that_became_something_else_on_PET-MAD": {"SiH(CH3)2* + H*": 64, "Si(CH3)2* + 2 H*": 1}, "outcome": "No minimum was found in which it stays whole. In rev-vdW-DF2 the lowest of its starts relaxed to SiH(CH3)2* + H*.", "doubts": ["Some of these results are doubtful; see the notes after them."], "notes_on_the_results": {"doubts": ["It has a pose in rev-vdW-DF2 that counts as broken, though its Si–H distance is only 1.96 Å, so whether it stays whole depends on where a bond is taken to end."]}, "run_times": ["a search for a fragment's poses with the learned potential PET-MAD (75 atoms): 892 s on 16 vCPUs (AMD EPYC).", "relaxations with a learned potential, and not DFT (75 atoms): 46 s on one shared H100.", "rev-vdW-DF2 relaxation of a slab, 4 runs (64 to 75 atoms): 29 to 225 s each on 16 vCPUs (AMD EPYC, Intel Xeon).", "rev-vdW-DF2 single point on a slab, with a search for lower electronic states, 2 runs (64 atoms): 16 to 310 s each on 16 vCPUs (AMD EPYC).", "r²SCAN+rVV10 single point on a slab, with a search for lower electronic states (64 atoms): 130 s on 16 vCPUs (AMD EPYC).", "optB88-vdW single point on a slab, with a search for lower electronic states (64 atoms): 32 s on 16 vCPUs (AMD EPYC).", "RPBE single point on a slab, with a search for lower electronic states (64 atoms): 24 s on 16 vCPUs (AMD EPYC)."]}